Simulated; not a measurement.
{"material": "amorphous Hf₅₀Ti₅₀ oxide", "family": "amorphous high-κ oxides", "design": {"base": "Hf", "second": "Ti", "second_percent": 50, "third": null, "third_percent": 0, "fourth": null, "fourth_percent": 0, "nitrogen": 0}, "nominal_atomic_percent": {"Hf": 16.67, "O": 66.67, "Ti": 16.67}, "method": "One cell of this glass, which learned potentials quenched from the melt and DFT then relaxed. One cell's values scatter about the glass's. Springs kept the hot anions from pairing. So fast a quench leaves more disorder than a real glass has, and the composition may really crystallise or unmix. VASP then calculated the cells in r²SCAN+rVV10 at one k-point, without spin. A learned potential proposes how the ions follow a strain or a field, and directions in which it slides are pinned. That can leave one cell's modulus a fifth too high. The moduli are Voigt's averages, an upper bound. Neighbours are counted within 1.32 times the cation's usual distance to its three nearest anions, and their means are over the cations. The mean bond length averages each kind of bond's median. The formation energy is from the elements' crystals and molecules, with no correction. The electrons' responses are plain r²SCAN's. The spectrum is of independent electrons on a finer mesh, with the empty bands raised by HSE06's shift. Tauc's line is fitted where α is 30,000 to 200,000 per cm, and no gap is given where it ends well below the cells' lowest transitions. The index is at 633 nm, from ε∞ in a finite field, with that spectrum's dispersion.", "check_against_measurements": {"summary": "Against measurements on dense films and bulk glasses of oxides and oxynitrides, this method's mean error, and its root-mean-square error in a change, were: density 1% low and 5% (45 cases); Young's modulus 18% low and 21% (29 cases); index 1% high and 3% (34 cases); dielectric constant κ 3% low and 37% (76 cases); Tauc gap 13% low and 23% (31 cases, and 1 with no value). Over amorphous materials of all sorts, they were 1% high and 2% for 50 bond lengths, and 1% high and 13% for 53 coordination numbers. No formation energy or thermal conductivity was compared.", "properties": {"density": {"bar": "met", "least_change_taken_as_resolved": "12%"}, "Young's modulus": {"bar": "missed, with an error in a change of 21% (23% among films), against a bar of 11% and 64% for predicting no change", "least_change_taken_as_resolved": "26%"}, "refractive index": {"bar": "missed, with an error in a change of 4.1% among films, against a bar of 3.5% and 19% for predicting no change", "least_change_taken_as_resolved": "7%"}, "dielectric constant κ": {"bar": "missed, with an error in a change of 37% (45% among films), against a bar of 15% and 90% for predicting no change", "least_change_taken_as_resolved": "57%"}, "Tauc gap": {"bar": "missed, with an error in a change of 23%, against a bar of 9% and 39% for predicting no change", "least_change_taken_as_resolved": "26%"}, "mean bond length": {"bar": "missed, with an error in a change of 2.7% among films, against a bar of 2% and 22% for predicting no change", "least_change_taken_as_resolved": "4%"}, "mean coordination number": {"bar": "missed, with an error in a change of 13% (15% among films), against a bar of 10% and 69% for predicting no change", "least_change_taken_as_resolved": "17%"}}}, "atoms_in_the_cell": {"Hf": 17, "O": 68, "Ti": 17}, "density_g_per_cm3": 6.868, "youngs_modulus_gpa": 119.637, "mean_coordination": 6.235, "mean_bond_length_angstrom": 2.039, "formation_energy_ev_per_atom": -3.501, "bulk_modulus_gpa": 127.868, "shear_modulus_gpa": 44.506, "failures": [], "structure_from_the_learned_potential": {"cubic_cell_side_angstrom": 10.606, "positions_angstrom": {"Hf": [[10.1, 1.03, 7.661], [9.823, 6.757, 10.593], [4.666, 3.422, 9.929], [3.967, 1.089, 1.536], [7.487, 2.799, 6.917], [7.755, 9.562, 5.771], [3.904, 5.906, 2.106], [2.246, 8.76, 0.689], [4.93, 8.238, 9.083], [5.105, 0.71, 7.952], [1.499, 4.331, 0.503], [8.069, 6.249, 5.445], [5.008, 7.445, 5.705], [8.992, 1.747, 3.843], [9.78, 4.854, 7.94], [0.712, 9.218, 4.248], [5.837, 1.161, 4.486]], "O": [[2.2, 1.7, 2.629], [1.085, 9.66, 2.244], [9.367, 0.514, 9.679], [6.097, 5.802, 5.087], [3.118, 8.961, 9.459], [2.48, 3.455, 5.272], [0.365, 5.063, 9.631], [3.425, 6.256, 6.052], [7.731, 0.167, 4.148], [4.377, 2.064, 3.389], [0.384, 2.683, 0.933], [8.666, 9.969, 7.626], [5.96, 5.403, 2.031], [3.324, 3.052, 8.313], [1.701, 7.482, 4.499], [7.402, 4.895, 7.234], [6.021, 2.5, 8.364], [4.283, 1.483, 6.047], [6.188, 9.803, 8.774], [8.589, 5.732, 9.33], [6.967, 7.807, 6.509], [6.592, 8.285, 1.961], [6.039, 5.003, 9.967], [1.357, 7.743, 7.253], [1.895, 0.286, 0.397], [5.462, 2.53, 0.96], [10.539, 3.028, 3.81], [9.276, 4.113, 6.02], [0.88, 7.746, 10.437], [9.82, 9.128, 5.644], [5.52, 9.537, 4.738], [9.58, 6.673, 6.846], [0.661, 5.355, 4.608], [6.621, 0.691, 6.491], [9.246, 1.228, 1.763], [2.112, 9.855, 5.584], [8.962, 1.593, 5.996], [4.347, 1.023, 9.917], [4.534, 7.454, 3.599], [0.723, 2.013, 9.103], [4.647, 7.33, 0.554], [1.012, 4.801, 7.022], [7.199, 2.511, 3.057], [8.282, 6.505, 1.422], [6.849, 7.569, 9.765], [0.134, 5.591, 1.497], [9.339, 8.183, 9.083], [10.23, 7.696, 3.076], [2.313, 7.151, 2.017], [9.088, 2.86, 8.385], [6.423, 3.079, 5.242], [10.589, 0.491, 3.811], [3.766, 9.676, 1.927], [4.268, 8.952, 7.139], [5.18, 6.629, 7.932], [0.911, 2.002, 6.474], [4.37, 4.558, 3.614], [7.16, 0.133, 0.289], [2.901, 0.604, 7.878], [8.072, 5.042, 3.819], [5.763, 0.346, 2.473], [2.886, 2.666, 0.283], [0.662, 9.996, 7.938], [7.957, 7.945, 4.245], [3.49, 4.969, 0.248], [2.196, 4.632, 2.493], [7.993, 2.874, 0.228], [8.951, 8.871, 0.806]], "Ti": [[9.592, 2.194, 10.418], [0.898, 6.331, 3.041], [2.348, 1.358, 9.589], [10.124, 8.474, 7.504], [3.021, 3.302, 3.586], [0.651, 0.883, 2.061], [7.123, 1.659, 1.3], [6.415, 6.712, 0.83], [0.368, 3.63, 5.419], [8.478, 8.044, 2.376], [1.686, 6.306, 6.047], [2.791, 2.289, 6.745], [5.217, 9.06, 2.929], [6.42, 4.422, 3.751], [8.096, 9.687, 9.748], [6.784, 5.929, 8.64], [2.394, 9.387, 7.262]]}}, "structure_relaxed_by_dft": {"cubic_cell_side_angstrom": 10.607, "positions_angstrom": {"Hf": [[10.103, 1.031, 7.659], [9.82, 6.75, 10.601], [4.67, 3.414, 9.924], [3.961, 1.092, 1.532], [7.477, 2.804, 6.916], [7.747, 9.572, 5.778], [3.907, 5.908, 2.111], [2.236, 8.766, 0.7], [4.929, 8.237, 9.095], [5.111, 0.705, 7.953], [1.501, 4.323, 0.51], [8.072, 6.25, 5.446], [5.018, 7.461, 5.701], [8.979, 1.757, 3.854], [9.782, 4.852, 7.944], [0.7, 9.224, 4.25], [5.831, 1.16, 4.487]], "O": [[2.182, 1.712, 2.603], [1.092, 9.656, 2.26], [9.384, 0.52, 9.68], [6.1, 5.8, 5.08], [3.125, 8.982, 9.471], [2.479, 3.455, 5.271], [0.357, 5.059, 9.639], [3.427, 6.272, 6.04], [7.734, 0.175, 4.156], [4.351, 2.033, 3.4], [0.364, 2.695, 0.923], [8.667, 9.978, 7.642], [5.971, 5.403, 2.04], [3.343, 3.057, 8.302], [1.678, 7.482, 4.503], [7.412, 4.904, 7.228], [6.022, 2.503, 8.369], [4.304, 1.494, 6.054], [6.198, 9.798, 8.778], [8.588, 5.739, 9.325], [6.97, 7.806, 6.506], [6.588, 8.286, 1.956], [6.042, 4.997, 9.979], [1.369, 7.751, 7.258], [1.885, 0.285, 0.412], [5.449, 2.526, 0.965], [10.548, 3.018, 3.814], [9.274, 4.103, 6.028], [0.874, 7.747, 10.44], [9.818, 9.148, 5.66], [5.529, 9.526, 4.742], [9.596, 6.676, 6.838], [0.669, 5.342, 4.612], [6.626, 0.693, 6.494], [9.24, 1.228, 1.778], [2.123, 9.858, 5.572], [8.965, 1.593, 5.998], [4.348, 1.022, 9.912], [4.542, 7.447, 3.6], [0.74, 2.002, 9.102], [4.653, 7.323, 0.563], [1.011, 4.803, 7.025], [7.188, 2.508, 3.056], [8.285, 6.519, 1.428], [6.844, 7.559, 9.769], [0.135, 5.601, 1.496], [9.33, 8.185, 9.083], [10.222, 7.702, 3.074], [2.312, 7.148, 2.019], [9.096, 2.854, 8.384], [6.434, 3.074, 5.238], [10.568, 0.484, 3.804], [3.776, 9.676, 1.904], [4.278, 8.955, 7.146], [5.188, 6.63, 7.934], [0.919, 2.003, 6.48], [4.371, 4.529, 3.598], [7.17, 0.146, 0.282], [2.916, 0.604, 7.871], [8.089, 5.044, 3.82], [5.769, 0.345, 2.476], [2.883, 2.652, 0.265], [0.667, 9.997, 7.937], [7.963, 7.953, 4.25], [3.491, 4.96, 0.257], [2.191, 4.636, 2.491], [7.984, 2.881, 0.228], [8.947, 8.888, 0.803]], "Ti": [[9.584, 2.211, 10.401], [0.892, 6.328, 3.043], [2.349, 1.326, 9.589], [10.129, 8.473, 7.506], [3.006, 3.294, 3.578], [0.627, 0.881, 2.056], [7.116, 1.658, 1.299], [6.42, 6.696, 0.823], [0.368, 3.626, 5.424], [8.476, 8.066, 2.376], [1.687, 6.313, 6.05], [2.806, 2.294, 6.744], [5.221, 9.064, 2.918], [6.423, 4.437, 3.75], [8.099, 9.687, 9.73], [6.781, 5.919, 8.641], [2.399, 9.398, 7.258]]}}, "run_times": ["melt and quench on the learned potential PET-MAD-S 1.6, 6 runs (102 atoms): 5,687 to 14,822 s each on 4 vCPUs (Intel Xeon).", "r²SCAN+rVV10 relaxation in VASP, 6 runs (102 atoms): 399 to 1,999 s each on 16 vCPUs (AMD EPYC, Intel Xeon).", "r²SCAN response to a field in VASP, 4 runs (102 atoms): 1,159 to 2,016 s each on 16 vCPUs (AMD EPYC, Intel Xeon).", "r²SCAN+rVV10 force constants in VASP, 4 runs (102 atoms): 757 to 1,000 s each on 16 vCPUs (AMD EPYC, Intel Xeon).", "r²SCAN+rVV10 elastic constants in VASP, 6 runs (102 atoms): 985 to 2,666 s each on 16 vCPUs (AMD EPYC, Intel Xeon).", "HSE06 levels in VASP, 4 runs (102 atoms): 201 to 255 s each on 16 vCPUs (AMD EPYC, Intel Xeon).", "r²SCAN optical spectrum in VASP, 4 runs (102 atoms): 689 to 934 s each on 16 vCPUs (AMD EPYC, Intel Xeon)."]}